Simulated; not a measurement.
{"step": "CH3C(CH3)O* → CH3C(CH2)O* + H*", "face": "Ru(0001)", "about": "Part of a network of reactions for the thermal atomic layer deposition of Ru on itself. The slab was cut from the crystal at rev-vdW-DF2's lattice (a = 2.711, c = 4.276 Å), and is 6.4 Å thick, with its lowest 50% of atoms held. In rev-vdW-DF2's tests of this slab with Cl, CO and an adatom, a finer k-mesh than the energies' moved an energy of adsorption by up to 0.01 eV (0.5%), a wider cell (where the site was the same) by 0.01 eV (0.6%), and more held layers by 0.07 eV (3.3%), where the percentages are of those energies' mean size.", "method": "Plane-wave PAW DFT in our DFT code. rev-vdW-DF2 made the structures and vibrations, from starts that learned potentials proposed, and r²SCAN+rVV10, optB88-vdW and RPBE are single points on those structures. optB88-vdW is close kin to rev-vdW-DF2, so their agreement shows little, and RPBE has no dispersion, so it binds large fragments too weakly. A star marks what is adsorbed. Each fragment is alone in its cell on a clean face, where a film that grows is crowded and rough. Energies are electronic, with no zero-point energy unless they say so. The slab is Ru64, with its lowest 32 atoms held, in a cell of 1.02 nm² by 25 Å, with a dipole correction. Its k-mesh is 2×2 shifted for structures and 3×3 shifted for energies, which are extrapolated from a Gaussian smearing of 0.2 eV. Each energy had a search for lower electronic states. rev-vdW-DF2's also tested for a magnet, and the other methods have spin only where it found one. Wavenumbers are with the slab held still, so by the reduced mass the stretch of a bond to one of its atoms is too low, by up to about half where that atom is much the lighter. Reactants and products are each at their lowest found, and apart, from runs that aren't among those timed here. Free molecules and solids were relaxed in rev-vdW-DF2 too, in cells and meshes of their own, and each method has one cutoff for them and the slab. Atoms count as bonded within 1.22 times the sum of their covalent radii plus 0.1 Å, and hollows of different stacking aren't told apart.", "search": "The learned potential PET-MAD began 18 scans and 40 guesses with the bonds half made, and refined the lowest, which it also tried at 24 other places. Another learned potential climbed from 32 copies of the lowest tops. DFT tried 4 of the lowest paths, and a lower one may exist. Moves between sites and conformers are taken to be faster than the step. One calculator jumped between all these structures, which is the likely cause of any warning on its trajectory's energy.", "known_errors": ["Against 15 barriers of small molecules on Ru, Rh, Ir and NiAl, derived from measurements (three are those of functionals that match molecular beams, one of them RPBE), the mean absolute error was 0.41 eV (46% of the mean size) in rev-vdW-DF2, 0.50 (55%) in r²SCAN+rVV10, 0.35 (39%) in optB88-vdW and 0.16 (18%) in RPBE. On average rev-vdW-DF2 put the 7 from the gas 0.56 eV (77%) too low, the 5 splittings on the surface 0.29 eV (31%) too low and the 3 recombinations 0.28 eV (22%) too high. In rev-vdW-DF2, 29 differences between them of over 0.2 eV (0.87 on average) were 58% off, and 86% had the right sign. So rev-vdW-DF2 missed our pass mark (0.2 eV and 25%, with differences under 50% off and 85% right in sign). RPBE met it. Trends between faces are barely tested. No measured case had a halogen, a precursor or a large ligand, or was on Mo or a silicide.", "A random 162 steps were searched again on PET-MAD alone, about three times as hard and from another seed. In rev-vdW-DF2 its top was over 0.1 eV lower (about 14% of a typical barrier) in 24, and that much higher in 11. Only 10 of the lower ones were converged saddles that lead to the products, and those were at most 0.5 eV lower.", "As a test of the program alone, VASP made r²SCAN+rVV10 single points on the same structures for 1099 steps of smaller fragments without spin. Its barriers differed from our DFT code's by a mean 0.004 eV (0.6% of their mean size), and by at most 0.03."], "outcome": "The top is a saddle that was converged on DFT's forces, with a negative curvature along its mode. DFT relaxations from its two sides gave the structures before and after it. Those could stop at 0.05 eV/Å, so either may be a shelf and no true minimum.", "top_above_the_reactants_eV": {"rev-vdW-DF2": 0.32, "r²SCAN+rVV10": 0.25, "optB88-vdW": 0.41, "RPBE": 0.37, "range": "0.16 eV, 47% of their mean size (0.16 eV without RPBE)"}, "top_above_the_free_molecule_eV": {"rev-vdW-DF2": -0.77, "r²SCAN+rVV10": -1.06, "optB88-vdW": -0.67, "RPBE": 0.59, "range": "1.65 eV, 214% of their mean size (0.39 eV without RPBE)", "signs": "differ, but only by RPBE's"}, "reaction_energy_eV": {"rev-vdW-DF2": -0.62, "r²SCAN+rVV10": -0.74, "optB88-vdW": -0.49, "RPBE": -0.49, "range": "0.25 eV, 43% of their mean size (0.25 eV without RPBE)", "signs": "agree"}, "rates": {"about": "By transition-state theory, at kT/h over the highest in free energy of the top and the two sides, with no tunnelling, diffusion or count of equivalent paths. Where two fragments meet, a constant is per site, and is to be multiplied by both coverages. The adsorbate's atoms vibrate harmonically on a rigid slab, with imaginary modes and those under 50 cm⁻¹ raised to that, which understates the entropy of what is loosely bound.", "°C": [200, 300, 400], "forward": {"rev-vdW-DF2_zero_point_change_to_the_top_eV": -0.12, "rev-vdW-DF2_prefactor_over_the_top_at_300_°C_per_s": "5.1e+12", "log10_rate_constant_per_s": {"rev-vdW-DF2": [10.6, 11.0, 11.3], "r²SCAN+rVV10": [11.3, 11.6, 11.8], "optB88-vdW": [9.6, 10.2, 10.6], "RPBE": [10.0, 10.5, 10.9], "range": [1.7, 1.4, 1.2], "range_without_RPBE": [1.7, 1.4, 1.2]}}, "backward": {"rev-vdW-DF2_zero_point_change_to_the_top_eV": 0.0, "rev-vdW-DF2_prefactor_over_the_top_at_300_°C_per_s": "1.3e+13", "log10_rate_constant_per_s": {"rev-vdW-DF2": [3.0, 4.8, 6.1], "r²SCAN+rVV10": [2.4, 4.3, 5.7], "optB88-vdW": [3.5, 5.2, 6.4], "RPBE": [3.9, 5.5, 6.7], "range": [1.5, 1.2, 1.0], "range_without_RPBE": [1.1, 0.9, 0.7]}}, "from_the_gas": {"about": "Of an ideal gas that is trapped at every collision, and then either leaves or takes this step, on 15 sites a nm².", "collisions_per_site_and_s_at_10_Pa": [11000.0, 9600.0, 8900.0], "log10_chance_per_collision": {"rev-vdW-DF2": [0.0, 0.0, 0.0], "r²SCAN+rVV10": [0.0, 0.0, 0.0], "optB88-vdW": [0.0, 0.0, -0.2], "RPBE": [-10.9, -9.9, -9.2], "range": [10.9, 9.9, 9.2], "range_without_RPBE": [0.0, 0.0, 0.2]}}}, "in_rev-vdW-DF2": {"apart": {"CH3C(CH3)O*": "C to 1 Ru; O to 2 Ru", "CH3C(CH2)O*": "C to 2 Ru; C to 1 Ru; O to 2 Ru", "H*": "H to 3 Ru"}, "along_the_path": {"before": {"eV_against_the_top_on_the_structures_mesh": -0.03, "parting_C1–H2_Å": 1.21, "bonded": "C to 1 Ru (×2); H to 1 Ru; O to 2 Ru"}, "top": {"eV_against_the_top_on_the_structures_mesh": 0.0, "parting_C1–H2_Å": 1.41, "bonded": "C to 1 Ru (×2); H to 1 Ru; O to 2 Ru"}, "after": {"eV_against_the_top_on_the_structures_mesh": -0.47, "parting_C1–H2_Å": 2.58, "bonded": "C to 1 Ru (×2); H to 3 Ru; O to 2 Ru"}}, "at_the_top": {"bonds_to_the_slab_Å": {"C1–Ru(s)": [2.32], "H2–Ru(s)": [1.78], "C5–Ru(s)": [2.23], "O10–Ru(s)": [2.17, 2.23]}, "own_bonds_Å": {"C1–C5": 1.45, "C5–C6": 1.51, "C5–O10": 1.38}, "bader_charge_e": -0.52, "bader_charges_e": {"C1": -0.12, "C5": 0.45, "C6": 0.02, "O10": -1.0}, "work_function_eV": {"clean": 5.3, "with_it": 4.54}, "d_band_centre_of_the_bonded_atoms_when_clean_eV": -1.46, "largest_move_of_a_slab_atom_Å": 0.19, "wavenumbers_cm-1": "660i 95 99 164 193 197 295 344 370 439 487 590 780 877 965 995 1028 1062 1202 1249 1345 1388 1412 1420 1489 2909 2970 2977 3018 3064", "structure_Å": "C1 0.00 0.00 2.37; H2 0.53 -0.78 1.32; H3 0.82 -0.21 3.07; H4 -0.89 -0.62 2.54; C5 -0.26 1.41 2.13; C6 0.49 2.42 2.97; H7 1.55 2.16 3.05; H8 0.39 3.43 2.56; H9 0.06 2.41 3.99; O10 -1.53 1.79 1.78; Ru(s) 0.47 0.59 0.18; Ru(s) -2.28 0.62 0.04; Ru(s) -0.97 2.91 0.01"}}, "notes": ["In RPBE the reactant lies above the free molecule at this structure, so that method's rates here mean little.", "No barrier was sought between the gas and its adsorbed state."], "run_times": ["a search for a fragment's poses with the learned potential PET-MAD (74 atoms): 408 s on 16 vCPUs (AMD EPYC).", "a search for a step's saddles with the learned potential PET-MAD (74 atoms): 700 s on 16 vCPUs (AMD EPYC).", "rev-vdW-DF2 search for a saddle and its ends in our DFT code, with the learned potential PET-MAD choosing the steps, 2 runs (74 atoms): 491 to 905 s each on 16 vCPUs (AMD EPYC).", "rev-vdW-DF2 relaxation of a slab in our DFT code (64 atoms): 29 s on 16 vCPUs (AMD EPYC).", "rev-vdW-DF2 single point on a slab in our DFT code, with a search for lower electronic states, 3 runs (64 to 74 atoms): 18 to 371 s each on 16 vCPUs (AMD EPYC).", "r²SCAN+rVV10 single point on a slab in our DFT code, with a search for lower electronic states, 2 runs (64 to 74 atoms): 115 to 189 s each on 16 vCPUs (AMD EPYC).", "optB88-vdW single point on a slab in our DFT code, with a search for lower electronic states, 2 runs (64 to 74 atoms): 35 to 74 s each on 16 vCPUs (AMD EPYC).", "RPBE single point on a slab in our DFT code, with a search for lower electronic states, 2 runs (64 to 74 atoms): 31 to 53 s each on 16 vCPUs (AMD EPYC).", "searches for saddles and their ends with a learned potential, and not DFT (74 atoms): 15 s on one shared H100.", "rev-vdW-DF2 force constants of an adsorbate by finite differences in our DFT code, 2 runs (74 atoms): 545 to 555 s each on 16 vCPUs (AMD EPYC)."]}